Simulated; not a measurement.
{"formula": "SiSe2", "space_group": "Ibam", "property": "point defect", "of": {"defect": "interstitial Si"}, "method": {"name": "r²SCAN+rVV10 supercell at one k-point, searched from several starting structures in PBEsol, corrected for its size, and set against HSE06's band edges", "program": "VASP 6.6.1, with our DFT code for the band edges and the permittivity, and pydefect 0.10.1 for the correction", "known_error": "This sort of defect wasn't checked systematically, but donors' levels deeper than 0.1 eV were 0.4 eV from measured ones on average, and anion vacancies' 0.6 eV; formation energies were 0.5 eV off for Schottky and Frenkel pairs, nearly all in halides, and a like calculation of neutral oxygen vacancies was 0.8 eV off."}, "notes": ["Charges from +4 to 0 were calculated, in a supercell of 48 atoms whose images lie 11.7 Å apart. There, at one mean-value k-point, away from Γ, VASP relaxed 25 defect structures with PBEsol, and then, with r²SCAN+rVV10, the best at each charge that the defect held. A relaxation stops, often at its first step in the second functional, once it is predicted to gain under 4 meV more in the first or 8 meV in the second, and that gain is counted. One that runs out of steps may have up to 50 meV left. The size correction (after Kumagai and Oba) uses a static permittivity of 4.3 to 9.2 by axis.", "Each charge's spin was chosen at a k-point that splits degenerate levels, and in PBEsol unless another came close there, so a higher one may be the true one. Only the nearest neighbours are listed, so longer bonds may be left out.", "The remaining notes are on the crystal's structure and ground state.", "A real form can lie above another if it is made at high pressure or temperature. DFT can also misrank two forms, as r²SCAN puts rutile above anatase, and hcp Co above bcc.", "The gap in r²SCAN+rVV10 is typically 20 to 30% too narrow, by our tests."], "caution": "Some of these results are doubtful; see the notes after them.", "structure": {"cell": {"a": 5.999, "b": 9.57, "c": 5.849}, "sites": [["Si", "4a", 0, 0, 0.25], ["Se", "8j", 0.2146, 0.1244, 0]], "relaxed_in": "r²SCAN+rVV10", "starting_structure": "a measured one from the Crystallography Open Database"}, "values": {"stable_charges": null, "transition_levels": null, "formation_energy_with_fermi_level_at_valence_band_top_eV": null, "formation_energy_with_fermi_level_in_mid_gap_eV": null}, "ground_state": {"method": "r²SCAN+rVV10", "program": "our DFT code", "energy_above_hull_meV_per_atom": 15, "magnetic_order": "none"}, "notes_on_the_results": {"notes": ["The band edges are HSE06's, by our DFT code, 2.6 eV apart. Aligned by the mean electrostatic potential, HSE06's valence-band top lies 0.34 eV below r²SCAN+rVV10's, and its conduction-band bottom 0.27 eV above r²SCAN+rVV10's, whose gap is 2.01 eV with the supercell's settings. Unless it is said below, a deep level stays put while those edges move, so its depth changes by that edge's shift.", "The defect's levels aren't settled, since at a charge of +4 and 0 the whole cell rearranged. Started from the same rearrangement, the perfect supercell gains nothing that matters in PBEsol, so the rearrangement is the defect's own, and reaches too far for this cell.", "The study goes on without counting those runs of the defect, so none of the numbers below is settled. As the Fermi level rises through the gap, the defect's charge goes from +2 to +1, then 0. (+2/+1) lies 1.06 eV above the valence-band top and 1.56 eV below the conduction-band bottom. (+1/0) lies 1.59 eV above the valence-band top and 1.03 eV below the conduction-band bottom.", "At a charge of +2, it has 6 Se at 2.67 to 2.99 Å. At a charge of +1, with one unpaired electron and 46% of the atoms' spin on one Si, it has 2 Se at 2.46 to 2.51 Å. At a charge of 0, it has 2 Se at 2.39 to 2.45 Å.", "Formation energy, not settled: 3.08 eV with the Fermi level in mid-gap (0.71 eV at the valence-band top and 3.36 eV at the conduction-band bottom), under the conditions of growth that favour the defect most, with a chemical potential, counted from the element at 0 K, of 0.00 eV for Si, in equilibrium with elemental Si. Under the conditions that favour it least, it costs 1.47 eV more.", "At a charge of +2 the defect can capture an electron from the conduction-band bottom, which frees 1.56 eV. Its luminescence isn't settled, since its levels aren't, so these numbers are only for information. The atoms then rearrange, by 34.0 amu^½ Å in mass-weighted distance, and give 0.48 eV to phonons, so the emission peaks at 1.08 eV. Of that relaxation, 0.04 eV is the correction for the cell's size, mostly for the ions' polarisation beyond it. The motion and its forces are only those within the cell. An atom moves by 1.5 Å or more, so that distance is too long if a like site lies nearer. By the forces that set off that motion, the phonons' mean energy is 15 meV, and so the Huang–Rhys factor is 32. That makes the band 0.20 eV wide at half its height in the cold, and 0.38 eV at 300 K. The two states' parabolas cross 0.61 eV up, which is the classical barrier to capture without light. Any error in HSE06's gap passes into these energies.", "At a charge of +4, +2, +1 and 0 at least one starting structure didn't settle, or rearranged the whole cell, and is left out. No run was made at a negative charge, since the search stops where PBEsol shows no level of the defect's own for more electrons, so such a state isn't ruled out.", "These further numbers aren't settled. States at a charge of +4 and 0 aren't counted, since the whole cell rearranged. If they are counted, then by r²SCAN+rVV10's own states, at +4, +3, +2, +1 and 0, (+2/0) lies 0.75 eV above the valence-band top, and the uncounted state at a charge of +4 misses being stable by 2.30 eV. The formation energy in mid-gap is then 2.21 eV, under the conditions of growth that favour the defect most.", "The remaining notes are on the crystal's structure and ground state.", "The crystal lies 15 meV per atom above another structure of this formula, one built by analogy with a form of SiS₂, in space group P2_1/c, whose strongest bonds, judged by their lengths, form layers."]}, "run_times": {"this_property": ["Our DFT code, r²SCAN single point, 2 runs (6 atoms): 4 s (72 k-points) and 8 s (245 k-points) on 4 vCPUs (Intel Xeon 6975P-C).", "Our DFT code, r²SCAN single point with band energies, 3 runs (6 atoms): from 4 s (5×5×5 k-mesh, bands at 4 k-points) to 15 s (72 k-points, bands at 78 k-points) on 4 vCPUs, summing to 25 s.", "Our DFT code, HSE06 single point with band energies (6 atoms, 4×4×4 k-mesh, bands at 2 k-points): 30 s on 16 vCPUs (Intel Xeon).", "Our DFT code, r²SCAN DFPT Γ-point phonons, permittivity and Born charges with their ground state (6 atoms, 5×5×5 k-mesh, further k-points of its own for the field's response): 60 s on 4 vCPUs (Intel Xeon Platinum 8488C).", "pydefect, finite-size charge corrections, 25 runs: 2 s each on 4 vCPUs, summing to 50 s.", "Its runs, timed or not, include those on the perfect crystal, and any on an element, but not those behind its hull of competing phases."]}}